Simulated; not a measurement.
{"formula": "Zr3Ti3Au2", "space_group": "Pmm2", "property": "electric field gradients and quadrupole couplings", "method": {"name": "r²SCAN", "program": "dft", "known_error": "These runs use the DFT code's usual PAW data, as the ground state did."}, "notes": ["The gradients are for atoms at rest. Vzz is the tensor's principal value of largest size. A coupling is the size of eQVzz/h, for the isotope's tabulated quadrupole moment Q (Stone, IAEA, INDC(NDS)-0833, 2021). A site's number counts its element's sites in the structure's order.", "Spin–orbit coupling is left out, which can move the gradients at and beside Au. In our tests it moved some heavy elements' by next to nothing, and Bi's in Bi₂Se₃ by over half.", "The gradients are those of the magnetic state, whose order, uneven filling of the orbitals or slight distortion can give a site a gradient or an asymmetry that the structure's symmetry forbids. Where it makes a site's atoms differ, the largest is given. An NQR line leaves out the hyperfine field of that order, which would split it."], "caution": "The crystal's structure or ground state is in some doubt; see the notes after the results.", "values": {"sites": {"Zr1": {"Vzz_1e21_V_per_m2": 12.9, "asymmetry": 0.03, "isotope": "91Zr", "quadrupole_coupling_size_MHz": 54.7, "highest_NQR_line_MHz": 16.4}, "Zr2": {"Vzz_1e21_V_per_m2": 16.0, "asymmetry": 0.01, "isotope": "91Zr", "quadrupole_coupling_size_MHz": 67.9, "highest_NQR_line_MHz": 20.4}, "Ti1": {"Vzz_1e21_V_per_m2": 2.1, "asymmetry": 0.33, "isotope": "49Ti", "quadrupole_coupling_size_MHz": 12.6, "highest_NQR_line_MHz": 2.66}, "Ti2": {"Vzz_1e21_V_per_m2": -0.62, "asymmetry": 0.68, "isotope": "49Ti", "quadrupole_coupling_size_MHz": 3.72, "highest_NQR_line_MHz": 0.759}, "Au1": {"Vzz_1e21_V_per_m2": 2.89, "asymmetry": 0.26, "Vzz_axis": "along b", "isotope": "197Au", "quadrupole_coupling_size_MHz": 38.2, "highest_NQR_line_MHz": 19.3}, "Au2": {"Vzz_1e21_V_per_m2": -1.62, "asymmetry": 0.06, "Vzz_axis": "along a", "isotope": "197Au", "quadrupole_coupling_size_MHz": 21.4, "highest_NQR_line_MHz": 10.7}}}, "structure": {"cell": {"a": 5.324, "b": 5.333, "c": 5.302}, "sites": [["Zr", "1a", 0, 0, 0], ["Zr", "2h", 0.5, 0.2523, 0.2662], ["Ti", "1a", 0, 0, 0.5072], ["Ti", "2f", 0.2452, 0.5, 0.7528], ["Au", "1b", 0, 0.5, 0.2581], ["Au", "1c", 0.5, 0, 0.7598]], "relaxed_in": "r²SCAN", "starting_structure": "a calculated one from the Open Quantum Materials Database"}, "ground_state": {"method": "r²SCAN", "program": "dft", "energy_above_hull_meV_per_atom": 46, "magnetic_order": "antiferromagnetic"}, "notes_on_the_results": {"notes": ["By Löwdin's projections in the DFT code, Au1's d orbitals hold 9.45 electrons, and dxy + dx²−y² − (dxz + dyz)/2 − dz² is −0.01, with z along the axis of Vzz; Au2's d orbitals hold 9.45 electrons, and dxy + dx²−y² − (dxz + dyz)/2 − dz² is +0.01, with z along the axis of Vzz. These counts move charge from anions to cations, so they compare only between sites with like neighbours, and to about 0.03 electron. A positive imbalance makes Vzz more positive, but uneven p orbitals, which aren't counted, often outweigh it.", "The gradient at Au1 and Au2 is less sure than the known error says. Those of linear gold(I) were 11 to 38% too small, and those of square-planar gold(III) up to 1.9 mm/s off, most of all where the measured one is near zero.", "At Zr1, Zr2, Ti1 and Ti2, a coarser mesh of k-points may change the gradient by up to a quarter, or by 0.04 × 10²¹ V/m² where it is small.", "The remaining notes are on the crystal's structure and ground state.", "DFT often gives a metal weak moments that the real one lacks, so this one's may not be real."]}, "run_times": {"this_property": ["r²SCAN single point with electric field gradients (16 atoms, 576 k-points, spin-polarised): 6.0 min on 16 vCPUs (Intel Xeon).", "r²SCAN single point with electric field gradients on a coarser k-mesh as a check (16 atoms, 300 k-points, spin-polarised): 4.0 min on 16 vCPUs (Intel Xeon).", "r²SCAN single point (16 atoms, 384 k-points, spin-polarised): 2.0 min on 16 vCPUs (AMD EPYC).", "Together these used 3.2 vCPU-hours."]}}